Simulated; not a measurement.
{"formula": "ScZrAl2", "space_group": "Pmma", "property": "relaxed structure and formation energy", "method": {"name": "r²SCAN", "program": "dft", "known_error": "On alloys and other crystals with few anions or none in our tests, it missed measured formation enthalpies by 0.05 eV per atom and volumes by 1.5% on average. Its competing phases and elements may have used any of our builds. Put on one zero, their energies agreed within 0.13 meV per atom in nine of ten, but about one magnetic run in fifty ended in another state."}, "notes": ["A learned potential took the relaxation's first steps, and DFT finished it. No distortion of lower symmetry was looked for, except any that an order of spins or orbitals brings, so the crystal may be unstable against one.", "The hull is built from a list of measured and predicted phases of these elements, in the same method. Most of those were relaxed by a learned potential and then loosely by DFT, which in a few left the potential's cell as it was.", "In our tests the cohesive energies of 22 transition metals missed by 0.4 eV per atom on average, and a compound carries its elements' errors in proportion.", "The states at the Fermi level are averaged over about 0.1 eV.", "The formation energy is relative to hcp Sc (ferromagnetic in r²SCAN, unlike the real metal; the moments lower that metal by about 40 meV per Sc atom), ω-Zr (lower in r²SCAN than its usual form) and fcc Al."], "caution": "Some of these results are doubtful; see the notes after them.", "values": {"formation_energy_eV_per_atom": -0.474, "energy_above_hull_meV_per_atom": 36, "cohesive_energy_eV_per_atom": 4.7, "band_gap_eV": 0.0, "states_at_fermi_level_per_eV_per_atom": 0.6, "unenhanced_sommerfeld_coefficient_mJ_per_K2_per_mol_of_atoms": 1.42, "density_g_per_cm3": 4.08, "volume_Å3_per_atom": 19.34, "magnetic_order": "ferromagnetic", "kind_of_order_is_decided_in_this_method": false, "net_moment_μB_per_formula_unit": 0.26, "dimensions_of_bonding": 3, "is_polar": false, "nearest_neighbours_Å": {"Al–Al": 2.72, "Sc–Al": 2.99, "Zr–Al": 2.99}, "neighbours": {"Sc": "8 Al (4 at 2.99 and 4 at 3.01 Å), 4 Sc (2 at 3.01 and 2 at 3.18 Å) and 1 Zr at 3.73 Å", "Zr": "8 Al at 2.99 Å, 4 Zr (2 at 3.01 and 2 at 3.18 Å) and 1 Sc at 3.73 Å", "Al": "3 Al (1 at 2.72 and 2 at 3.01 Å), 4 Zr at 2.99 Å and 4 Sc (2 at 2.99 and 2 at 3.01 Å)"}, "lowest_mixture_of_other_formulas": [{"formula": "ScAl", "space_group": "Pbam", "share_of_atoms": 0.5, "formation_energy_eV_per_atom": -0.479, "structure_is_from": "OQMD"}, {"formula": "Zr6Al7", "space_group": "R-3m", "share_of_atoms": 0.325, "formation_energy_eV_per_atom": -0.558, "structure_is_by_analogy": true}, {"formula": "Zr4Al3", "space_group": "P6/mmm", "share_of_atoms": 0.175, "formation_energy_eV_per_atom": -0.512, "structure_is_from": "the Materials Project"}], "energy_above_that_mixture_meV_per_atom": 36}, "structure": {"cell": {"a": 6.328, "b": 3.015, "c": 8.111}, "sites": [["Sc", "2e", 0.25, 0, 0.0198], ["Zr", "2e", 0.25, 0, 0.4792], ["Al", "4j", 0.0351, 0.5, 0.7491]], "relaxed_in": "r²SCAN", "before_relaxation": {"source": "a calculated one from the Alexandria database", "space_group": "Pmma", "cell": {"a": 6.357, "b": 3.032, "c": 8.069}, "sites": [["Sc", "2e", 0.25, 0, 0.0201], ["Zr", "2e", 0.25, 0, 0.4785], ["Al", "4j", 0.0344, 0.5, 0.7495]]}}, "notes_on_the_results": {"notes": ["Another structure of this formula, one from Alexandria in space group P4/mmm, lies 3 meV per atom above the crystal, which counts as a tie, and has nearly the same volume.", "The magnetic order is undecided, since the lowest states are too close to rank with confidence. DFT often gives a metal weak moments that the real one lacks, so this one's may not be real."]}, "run_times": {"relaxation_and_ground_state": ["The learned potential PET-MAD, first guess at the structure, which DFT may not use (8 atoms): 10 s on 4 vCPUs (Intel Xeon).", "r²SCAN single point, 7 runs (8 atoms): from 10 s (280 k-points, light settings) to 28 s (280 k-points, spin-polarised, light settings) on 4 vCPUs (Intel Xeon), summing to 2.1 min.", "r²SCAN single point, 13 runs (spin-polarised): from 5 s (16 atoms, 140 k-points, light settings) to 26 s (16 atoms, 288 k-points) on 16 vCPUs, summing to 3.0 min.", "r²SCAN relaxation, 2 runs (spin-polarised): 15 s (8 atoms, 240 k-points, 8 steps) and 53 s (16 atoms, 288 k-points, 6 steps) on 16 vCPUs (Intel Xeon).", "r²SCAN single point with band energies (8 atoms, 576 k-points, bands at 260 k-points, spin-polarised): 12 s on 16 vCPUs (Intel Xeon).", "Together these used 79 vCPU-minutes."]}}